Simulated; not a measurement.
{"formula": "SrZnPF", "space_group": "P4/nmm", "property": "point defect", "of": {"defect": "Zn vacancy"}, "method": {"name": "r²SCAN supercell at one k-point, searched from several starting structures in PBEsol, corrected for its size, and set against HSE06's band edges", "program": "VASP 6.6.1, with our DFT code for the band edges and the permittivity, and pydefect 0.10.1 for the correction"}, "notes": ["Charges from +2 to −2 were calculated, in a supercell of 64 atoms whose images lie 11.4 Å apart. There, at one mean-value k-point, away from Γ, VASP relaxed 20 defect structures with PBEsol, and then, with r²SCAN, the best at each charge that the defect held. A relaxation stops, often at its first step in the second functional, once it is predicted to gain under 4 meV more in the first or 8 meV in the second, and that gain is counted. One that runs out of steps may have up to 50 meV left. The size correction (after Kumagai and Oba) uses a static permittivity of 12.1 to 16.5 by axis.", "The remaining notes are on the crystal's structure and ground state.", "The gap in r²SCAN is typically 20 to 30% too narrow, by our tests."], "caution": "Some of these results are doubtful; see the notes after them.", "values": {"host_band_gap_eV": 1.71, "stable_charges": [2, 0, -2], "further_charges_may_be_stable": true, "transition_levels": [{"charges": "+2/0", "above_valence_band_eV": 0.01, "below_conduction_band_eV": 1.7}, {"charges": "0/-2", "above_valence_band_eV": 0.26, "below_conduction_band_eV": 1.45}], "formation_energy_with_fermi_level_at_valence_band_top_eV": {"+2": 1.82, "+1": 2.78, "0": 1.85, "-2": 2.38}, "formation_energy_with_fermi_level_in_mid_gap_eV": 0.66, "growth_for_these_energies": {"favours_the_defect": "most", "chemical_potentials_from_elements_at_0_K_eV": {"Zn": -0.69}, "in_equilibrium_with": ["solid SrF₂ from the Materials Project", "solid SrP₂ from the Materials Project"]}, "opposite_growth": {"chemical_potentials_from_elements_at_0_K_eV": {"Zn": -0.01}, "in_equilibrium_with": ["solid SrF₂ from the Materials Project", "solid Sr₄Zn₅₁ from the Materials Project", "solid Zn₃P₂ from the Materials Project"], "adds_to_formation_energy_eV": 0.68}}, "structure": {"origin_choice": 2, "cell": {"a": 4.013, "c": 9.014}, "sites": [["Sr", "2c", 0.25, 0.25, 0.3412], ["Zn", "2a", 0.75, 0.25, 0], ["P", "2c", 0.25, 0.25, 0.8392], ["F", "2b", 0.75, 0.25, 0.5]], "relaxed_in": "r²SCAN", "starting_structure": "a measured one from the Crystallography Open Database"}, "ground_state": {"method": "r²SCAN", "program": "our DFT code", "energy_above_hull_meV_per_atom": 0, "magnetic_order": "none"}, "notes_on_the_results": {"notes": ["Aligned by the mean electrostatic potential, HSE06's valence-band top lies 0.29 eV below r²SCAN's, and its conduction-band bottom 0.23 eV above r²SCAN's, whose gap is 1.19 eV with the supercell's settings. Unless it is said below, a deep level stays put while those edges move, so its depth changes by that edge's shift.", "The level (+2/0) takes more than one electron at once (negative U), and there the charge +1 lies 0.94 eV higher. The level (0/−2) takes more than one electron at once, but there the charge −1 lies 0.06 eV higher by a hydrogen-like estimate, so near that a negative U isn't shown.", "At a charge of −2, its 4 nearest P (at first 2.48 Å away) move about 0.1 Å outwards, and its 4 nearest Zn (at first 2.84 Å away) move about 0.2 Å inwards. At a charge of 0, its 4 nearest P (at first 2.48 Å away) move by up to 0.2 Å outwards and 0.8 Å inwards, and its 4 nearest Zn (at first 2.84 Å away) move by up to 0.5 Å outwards and 0.3 Å inwards, and two P have formed a bond of 2.33 Å. At a charge of +2, one P atom nearby moves 2.0 Å, into the empty site, and then has 2 P at 2.27 Å and 2 Zn at 2.69 to 2.72 Å.", "At a charge of 0 or above, the vacancy's holes can bond the anions around it in many ways. So further starting structures brought those anions together, or moved one towards the empty site. The most promising new structures, if any, were also relaxed in r²SCAN, and count where it finds them clearly lower. A still lower one isn't ruled out. That near the valence-band top, and at so high a charge, (+2/0) may not lie in the gap at all, given the error of the correction for the cell's size.", "F₂ is taken as no richer than at 1000 K and 1 bar, and all else is at 0 K. With the Fermi level less than 0.52 eV below the conduction-band bottom its energy is below zero, so it would form until it had pushed the Fermi level back.", "The level (+2/0) lies inside r²SCAN's own valence band, and would leave the gap if it moved with that edge to HSE06's. At a charge of +2 it has in effect become P on Zn's site beside a vacancy of P. No barrier to that change was calculated, so a plain vacancy may persist, with other levels. Only the nearest neighbours are listed, so longer bonds may be left out."], "on_the_method": {"known_error": "This sort of defect wasn't checked systematically, but donors' levels deeper than 0.1 eV were 0.4 eV from measured ones on average, and anion vacancies' 0.6 eV; formation energies were 0.5 eV off for Schottky and Frenkel pairs, nearly all in halides, and a like calculation of neutral oxygen vacancies was 0.8 eV off."}}, "run_times": {"this_property": ["Our DFT code, r²SCAN single point (8 atoms, 64 k-points): 5 s on 4 vCPUs (AMD EPYC).", "Our DFT code, HSE06 single point (8 atoms, 147 k-points): 21 s on 16 vCPUs (AMD EPYC).", "Our DFT code, r²SCAN single point with band energies (8 atoms, 128 k-points, bands at 4 k-points): 7 s on 4 vCPUs (AMD EPYC).", "Our DFT code, r²SCAN DFPT Γ-point phonons, permittivity and Born charges with their ground state (8 atoms, 144 k-points, 1,152-point k-mesh for the density and further k-points of its own for the field's response): 47 s on 16 vCPUs (AMD EPYC).", "pydefect, finite-size charge corrections, 18 runs: 2 to 4 s each on 4 vCPUs, summing to 50 s.", "Its runs, timed or not, include those on the perfect crystal, and any on an element, but not those behind its hull of competing phases."]}}